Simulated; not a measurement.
{"formula": "Co2AlSi2", "space_group": "P-3m1", "property": "core-level binding energy in X-ray photoemission", "of": {"line": "Si 2p3/2"}, "method": {"name": "HSE06 without the valence electrons' spin–orbit coupling, with a core electron lifted to the Fermi level on one atom in a supercell of 40 atoms, and the valence electrons relaxed (ΔSCF)", "program": "dft", "known_error": "In our tests without moments, this calculation in HSE06 missed 25 measured lines of B to Ti by 0.45 eV on average, mostly on the low side."}, "notes": ["The energies are the calculation's own, with no measured line to set their scale. In the supercell, the DFT code's search for a lower state of the electrons was off. Satellites, vibrations and surfaces are left out.", "The remaining notes are on the crystal's structure and ground state.", "A real form can lie above another if it is made at high pressure or temperature. DFT can also misrank two forms, as r²SCAN puts rutile above anatase, and hcp Co above bcc.", "r²SCAN puts the magnetic metals Cr, Fe and Co too low in energy beside many of their compounds, so one that has been made can seem unstable, most of all where that element is among its competing phases."], "structure": {"cell": {"a": 3.894, "c": 4.583}, "sites": [["Co", "2d", "1/3", "2/3", 0.1618], ["Al", "1a", 0, 0, 0], ["Si", "2d", "1/3", "2/3", 0.6519]], "relaxed_in": "r²SCAN", "starting_structure": "a calculated one from the Materials Project"}, "values": {"binding_energy_from_the_fermi_level_eV": 99.53, "counted_from": "the Fermi level"}, "ground_state": {"method": "r²SCAN", "program": "dft", "energy_above_hull_meV_per_atom": 31, "magnetic_order": "none"}, "notes_on_the_results": {"notes": ["The same calculation in plain r²SCAN gives 101.29 eV. Part of that difference is the core's own, and alike in all of the element's crystals.", "The remaining notes are on the crystal's structure and ground state.", "The crystal lies 31 meV per atom above another structure of this formula, one from our own calculations in space group P3m1."]}, "run_times": {"this_property": ["HSE06 single point (5 atoms, 8×8×8 k-mesh): 44 s on 16 vCPUs (AMD EPYC).", "HSE06 ΔSCF core-level binding energy from a ground state and a spin-polarised core-hole run (40 atoms, 4×4×4 k-mesh): 17 min on 32 vCPUs (AMD EPYC).", "r²SCAN single point (5 atoms, 8×8×8 k-mesh): 6 s on 4 vCPUs (AMD EPYC).", "r²SCAN ΔSCF core-level binding energy from a ground state and a spin-polarised core-hole run (40 atoms, 4×4×4 k-mesh): 84 s on 16 vCPUs (AMD EPYC).", "Together these used 9.8 vCPU-hours."]}}